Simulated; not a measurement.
{"formula": "CaIrZn3", "space_group": "Cmcm", "property": "optical response and colour of a metal", "method": {"name": "r²SCAN", "program": "dft", "known_error": "In our tests on 21 metals, its reflectance near 633 nm missed the measured one by 4 percentage points in the median, but by 19 to 28 in copper, TiN and AuAl₂, and in an earlier test by 38 in VN."}, "notes": ["The spectrum is that of independent particles, without local fields or spin–orbit coupling. The free electrons' damping isn't calculated, but taken as 0.1 eV. The transitions between bands are smeared by 0.1 eV, and their lifetimes, which would smooth peaks and dips, are left out.", "A reflectance is a flat surface's at normal incidence, and the colour is that of its mirror reflection in daylight. They and ε are means over polarisations. The film is free-standing and has that mean ε, and the sunlight is AM1.5G. The sphere is far smaller than the wavelength, and a value for a range is a mean over photon energy.", "The lowest plasmon is taken as the first energy at which ε₁ rises through zero with an ε₂ under 2, or under 5 if that zero is sharp. The strongest peak of energy loss can lie far higher. Over 8 eV ε₁ often grazes zero, so the plasmon can be many eV wide, and another zero could have counted. Its energy hasn't been tested against measurement."], "caution": "The crystal's structure or ground state is in some doubt; see the notes after the results.", "structure": {"cell": {"a": 5.516, "b": 11.859, "c": 5.501}, "sites": [["Ca", "4c", 0, 0.401, 0.25], ["Ir", "4a", 0, 0, 0], ["Zn", "4c", 0, 0.8142, 0.25], ["Zn", "8g", 0.2398, 0.1427, 0.25]], "relaxed_in": "r²SCAN", "starting_structure": "a calculated one from the Alexandria database"}, "values": {"unscreened_plasma_energy_of_free_electrons_eV": 3.86, "least_unscreened_plasma_energy_over_polarisations_eV": 3.73, "polarisation_of_plasmon_and_onset": "none, as they are those of the mean ε", "lowest_plasmon_eV": 12.72, "interband_onset_eV": null, "reflectance_percent": {"450 nm": 50, "550 nm": 50, "633 nm": 54, "650 nm": 55}, "permittivity_at_633_nm": {"ε1": -4.9, "ε2": 13}, "interband_ε2": {"0.5 eV": 94, "0.75 eV": 58, "1 eV": 39, "1.25 eV": 24, "1.5 eV": 16, "2 eV": 13, "3 eV": 10, "5 eV": 5.0}, "plasmonic_quality_−ε1/ε2_at_633_nm": 0.36, "colour_CIELAB": {"L*": 77, "a*": 1, "b*": 1, "C*": 1}, "sunlight_absorbed_by_an_opaque_piece_percent": 38, "daylight_through_a_10_nm_film_percent": 33, "width_of_hyperbolic_range_eV": 0.0, "absorption_of_a_small_sphere_in_water_um2_per_um3": {"400 to 700 nm": 20, "700 to 1350 nm": 6.6}, "mean_interband_ε2_from_800_to_2500_nm": 42}, "ground_state": {"method": "r²SCAN", "program": "dft", "energy_above_hull_meV_per_atom": 100, "magnetic_order": "none"}, "notes_on_the_results": {"notes": ["The free electrons' plasma energy is 3.86 eV (3.9 along a, 3.9 along b and 3.7 along c). With the transitions between bands, the lowest plasmon lies at 12.72 eV, where the mean ε₁ rises through zero and ε₂, with the free electrons' part, is 1.0.", "The mean ε₂ of the transitions between bands is already over 1 at 0.3 eV, the lowest energy that is looked at, so no onset is given. A clear window, in which it stays under 1 just above the plasmon, is looked for only where the plasmon lies under 5 eV.", "At 633 nm, by axis, ε is −1.5 + 10i along a, −13 + 16i along b and −0.22 + 14i along c. Depending on the polarisation, it reflects 46% along a, 69% along b and 48% along c, a contrast of 24 points by the unrounded values.", "The absorption of a small sphere of it in water has no strong, clear peak between 0.5 and 5 eV, but rises to 106 μm² per μm³ by 5 eV. The sphere's plasmon needs ε₁ near −3.5 and a small ε₂.", "From 2.04 eV to 2.89 eV, ε₁ is negative for one polarisation and positive for another, and that is the widest of several such stretches. But to count as hyperbolic it has to be larger in size than ε₂ in both, and no such range is 0.05 eV wide. Within that stretch it comes nearest at 2.24 eV, where ε is 2.6 + 11i along a, −8.7 + 13i along b and 1.0 + 14i along c.", "The remaining notes are on the crystal's structure and ground state.", "Another structure of this formula, one from OQMD in space group P4/nmm, lies 60 meV per atom below the crystal."]}, "run_times": {"this_property": ["r²SCAN single point with independent-particle optics (10 atoms, 320 k-points, 160-point k-mesh for the optics, 137 bands, k·p interpolation between the k-points): 2.1 min on 4 vCPUs (Intel Xeon)."]}}